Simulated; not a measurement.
{"material": "Si₀.₆₂₅Ge₀.₃₄₃₇₅Sn₀.₀₃₁₂₅/Si on Si(110)", "family": "junctions of silicon, germanium and tin", "design": {"substrate": "Si", "face": "110", "first": "Si0.625Ge0.34375Sn0.03125", "second": "Si"}, "junction": "Si₀.₆₂₅Ge₀.₃₄₃₇₅Sn₀.₀₃₁₂₅/Si on Si(110)", "substrate": "Si", "face": "110", "method": "VASP. Each layer is strained to the substrate's lattice and relaxed in r²SCAN+rVV10. Its band edges are HSE06's, plus the shift that spin–orbit coupling gives the valence edge in r²SCAN. A superlattice of the two, relaxed in r²SCAN, lines them up. An alloy's conduction edge is the centre of its lowest unfolded valley. Its valence edge comes from the centre of its cell's three top levels, split again by the standard three-band formula, with its parents' calculated splitting under this strain and the cell's own strength of spin–orbit coupling.", "check_against_measurements": {"summary": "Against 19 measured junctions on (001), the barrier for holes missed by 0.10 eV on average, which passed narrowly. Most were measured by only one laboratory each, 17 have pure silicon as one side, and only three differ in tin, by up to 10%. The four barriers for electrons all join silicon to alloys with at most 35% germanium, so those in germanium-rich or tin alloys are unchecked, as are junctions of germanium with its tin alloys, the (110) face and the gaps.", "properties": {"barrier for holes": {"bar": "met", "least_change_taken_as_resolved": "0.2 eV"}, "barrier for electrons": {"bar": "missed, with only four measured junctions against the six needed, though those were 0.05 eV off on average", "least_change_taken_as_resolved": "0.2 eV"}}}, "limits": "The atoms are at rest and the interfaces abrupt. Each layer is taken as coherent and uniform, whether or not it could be grown so. This method's gaps are mostly too small, by up to about 0.3 eV in cubic III–V compounds, 0.5 in cubic II–VI ones and 0.9 in ZnO, so it can close a narrow gap that is really open. Against the centre of the top levels in cells of 256 atoms, in r²SCAN without spin–orbit coupling, an alloy's valence edge was mostly within 0.04 eV, but up to 0.12 too low in alloys of very unlike anions, whose highest, partly localised level lay up to 0.18 above it. The small cell also mixes the valleys, so the conduction edge can lie 0.3 eV above the cell's lowest level, and is then uncertain by about 0.1.", "definition": "A barrier is the step in energy that a carrier meets in passing from the first layer into the second, as the mean of the superlattice's two interfaces. For electrons it is the second layer's conduction edge less the first's, and for holes the first layer's valence edge less the second's.", "barriers_eV": {"HSE06": {"electrons": -0.026, "holes": 0.472}, "HSE06 with spin–orbit coupling": {"electrons": -0.026, "holes": 0.494}}, "alignment_as_calculated": "of type II, with electrons in the second layer and holes in the first, whose edges lie 0.63 eV apart, though its smaller barrier is near enough to zero for the method's error to change the type", "first_layer": {"material": "Si0.625Ge0.34375Sn0.03125", "cell": "one special quasirandom structure of 32 atoms", "unstrained_a_by_Vegards_law_A": 5.541, "mean_strain_in_plane_percent": -1.97, "strain_along_growth_axis_percent": 0.83, "mean_tensile_stress_in_plane_GPa": -3.9, "mean_bond_lengths_A": {"Ge–Ge": 2.416, "Ge–Sn": 2.548, "Si–Ge": 2.376, "Si–Si": 2.34, "Si–Sn": 2.503}, "band_gap_eV": {"HSE06": 0.693, "HSE06 with spin–orbit coupling": 0.655}, "HSE06_valleys_above_conduction_edge_eV": {"Δ": [0.23, 0.23, 0.0], "X": [0.32, 0.33, 0.0], "L": [1.06, 1.04, 0.69, 0.69], "Γ": [1.95]}, "splitting_of_top_two_valence_bands_from_its_parents_under_this_strain_eV": 0.096, "small_cells_own_highest_level_above_the_valence_edge_eV": -0.008, "structure_before_relaxing": {"cell_A": [[7.682, 0.0, 0.0], [0.0, 10.864, 0.0], [0.0, 0.0, 7.93]], "symbols": ["Ge", "Ge", "Si", "Sn", "Ge", "Si", "Ge", "Si", "Si", "Si", "Si", "Ge", "Si", "Ge", "Si", "Ge", "Si", "Si", "Si", "Si", "Ge", "Ge", "Ge", "Si", "Si", "Ge", "Si", "Si", "Si", "Si", "Si", "Si"], "positions_A": [[0.0, 0.0, 0.991], [0.0, 1.358, 2.974], [1.92, 2.716, 2.974], [1.92, 4.074, 0.991], [0.0, 0.0, 4.956], [0.0, 1.358, 6.939], [1.92, 2.716, 6.939], [1.92, 4.074, 4.956], [0.0, 5.432, 0.991], [0.0, 6.79, 2.974], [1.92, 8.148, 2.974], [1.92, 9.506, 0.991], [0.0, 5.432, 4.956], [0.0, 6.79, 6.939], [1.92, 8.148, 6.939], [1.92, 9.506, 4.956], [3.841, 0.0, 0.991], [3.841, 1.358, 2.974], [5.762, 2.716, 2.974], [5.762, 4.074, 0.991], [3.841, 0.0, 4.956], [3.841, 1.358, 6.939], [5.762, 2.716, 6.939], [5.762, 4.074, 4.956], [3.841, 5.432, 0.991], [3.841, 6.79, 2.974], [5.762, 8.148, 2.974], [5.762, 9.506, 0.991], [3.841, 5.432, 4.956], [3.841, 6.79, 6.939], [5.762, 8.148, 6.939], [5.762, 9.506, 4.956]]}, "structure_after_relaxing": {"cell_A": [[7.682, 0.0, 0.0], [0.0, 10.864, 0.0], [0.0, 0.0, 7.901]], "symbols": ["Ge", "Ge", "Si", "Sn", "Ge", "Si", "Ge", "Si", "Si", "Si", "Si", "Ge", "Si", "Ge", "Si", "Ge", "Si", "Si", "Si", "Si", "Ge", "Ge", "Ge", "Si", "Si", "Ge", "Si", "Si", "Si", "Si", "Si", "Si"], "positions_A": [[-0.024, 0.009, 0.967], [-0.028, 1.373, 2.986], [1.954, 2.656, 3.078], [1.92, 4.081, 1.01], [-0.048, -0.025, 4.964], [-0.028, 1.334, 6.895], [1.897, 2.66, 6.796], [1.926, 4.088, 4.912], [-0.115, 5.531, 1.021], [-0.026, 6.802, 2.977], [1.896, 8.118, 2.959], [1.946, 9.469, 0.991], [-0.006, 5.431, 4.902], [-0.026, 6.791, 6.897], [1.95, 8.115, 6.918], [1.92, 9.446, 4.937], [3.865, 0.003, 1.023], [3.869, 1.35, 2.959], [5.729, 2.771, 2.962], [5.76, 4.101, 1.014], [3.888, -0.024, 4.901], [3.871, 1.308, 6.921], [5.786, 2.777, 6.916], [5.757, 4.091, 4.913], [3.955, 5.531, 0.964], [3.865, 6.797, 2.979], [5.785, 8.185, 2.975], [5.739, 9.477, 0.992], [3.848, 5.433, 4.956], [3.867, 6.787, 6.894], [5.73, 8.184, 6.901], [5.76, 9.442, 4.935]]}}, "second_layer": {"material": "Si", "cell": "four atoms", "unstrained_a_by_Vegards_law_A": 5.432, "mean_strain_in_plane_percent": 0.0, "strain_along_growth_axis_percent": -0.0, "mean_tensile_stress_in_plane_GPa": 0.0, "mean_bond_lengths_A": {"Si–Si": 2.352}, "band_gap_eV": {"HSE06": 1.138, "HSE06 with spin–orbit coupling": 1.123}, "HSE06_valleys_above_conduction_edge_eV": {"Δ": [-0.0, -0.0, 0.0], "X": [0.15, 0.15, 0.15], "L": [1.1, 1.1, 1.1, 1.1], "Γ": [2.18]}, "r2SCAN_splitting_of_top_two_valence_bands_eV": 0.0, "structure_before_relaxing": {"cell_A": [[3.841, 0.0, 0.0], [0.0, 5.432, 0.0], [0.0, 0.0, 3.841]], "symbols": ["Si", "Si", "Si", "Si"], "positions_A": [[0.0, 0.0, 0.96], [0.0, 1.358, 2.881], [1.92, 2.716, 2.881], [1.92, 4.074, 0.96]]}, "structure_after_relaxing": {"cell_A": [[3.841, 0.0, 0.0], [0.0, 5.432, 0.0], [0.0, 0.0, 3.841]], "symbols": ["Si", "Si", "Si", "Si"], "positions_A": [[0.0, 0.0, 0.96], [0.0, 1.358, 2.881], [1.92, 2.716, 2.881], [1.92, 4.074, 0.96]]}}, "superlattice_before_relaxing": {"cell_A": [[7.682, 0.0, 0.0], [0.0, 10.864, 0.0], [0.0, 0.0, 31.166]], "symbols": ["Ge", "Ge", "Si", "Sn", "Ge", "Si", "Ge", "Si", "Si", "Si", "Si", "Ge", "Si", "Ge", "Si", "Ge", "Si", "Si", "Si", "Si", "Ge", "Ge", "Ge", "Si", "Si", "Ge", "Si", "Si", "Si", "Si", "Si", "Si", "Ge", "Ge", "Si", "Sn", "Ge", "Si", "Ge", "Si", "Si", "Si", "Si", "Ge", "Si", "Ge", "Si", "Ge", "Si", "Si", "Si", "Si", "Ge", "Ge", "Ge", "Si", "Si", "Ge", "Si", "Si", "Si", "Si", "Si", "Si", "Si", "Si", "Si", "Si", "Si", "Si", "Si", "Si", "Si", "Si", "Si", "Si", "Si", "Si", "Si", "Si", "Si", "Si", "Si", "Si", "Si", "Si", "Si", "Si", "Si", "Si", "Si", "Si", "Si", "Si", "Si", "Si", "Si", "Si", "Si", "Si", "Si", "Si", "Si", "Si", "Si", "Si", "Si", "Si", "Si", "Si", "Si", "Si", "Si", "Si", "Si", "Si", "Si", "Si", "Si", "Si", "Si", "Si", "Si", "Si", "Si", "Si", "Si", "Si"], "positions_A": [[7.658, 0.009, 0.967], [7.654, 1.373, 2.986], [1.954, 2.656, 3.078], [1.92, 4.081, 1.01], [7.634, 10.839, 4.964], [7.654, 1.334, 6.895], [1.897, 2.66, 6.796], [1.926, 4.088, 4.912], [7.567, 5.531, 1.021], [7.656, 6.802, 2.977], [1.896, 8.118, 2.959], [1.946, 9.469, 0.991], [7.676, 5.431, 4.902], [7.656, 6.791, 6.897], [1.95, 8.115, 6.918], [1.92, 9.446, 4.937], [3.865, 0.003, 1.023], [3.869, 1.35, 2.959], [5.729, 2.771, 2.962], [5.76, 4.101, 1.014], [3.888, 10.84, 4.901], [3.871, 1.308, 6.921], [5.786, 2.777, 6.916], [5.757, 4.091, 4.913], [3.955, 5.531, 0.964], [3.865, 6.797, 2.979], [5.785, 8.185, 2.975], [5.739, 9.477, 0.992], [3.848, 5.433, 4.956], [3.867, 6.787, 6.894], [5.73, 8.184, 6.901], [5.76, 9.442, 4.935], [7.658, 0.009, 8.868], [7.654, 1.373, 10.887], [1.954, 2.656, 10.979], [1.92, 4.081, 8.911], [7.634, 10.839, 12.865], [7.654, 1.334, 14.796], [1.897, 2.66, 14.697], [1.926, 4.088, 12.813], [7.567, 5.531, 8.922], [7.656, 6.802, 10.878], [1.896, 8.118, 10.86], [1.946, 9.469, 8.892], [7.676, 5.431, 12.803], [7.656, 6.791, 14.798], [1.95, 8.115, 14.819], [1.92, 9.446, 12.838], [3.865, 0.003, 8.924], [3.869, 1.35, 10.86], [5.729, 2.771, 10.863], [5.76, 4.101, 8.915], [3.888, 10.84, 12.802], [3.871, 1.308, 14.822], [5.786, 2.777, 14.817], [5.757, 4.091, 12.814], [3.955, 5.531, 8.865], [3.865, 6.797, 10.88], [5.785, 8.185, 10.876], [5.739, 9.477, 8.893], [3.848, 5.433, 12.857], [3.867, 6.787, 14.795], [5.73, 8.184, 14.802], [5.76, 9.442, 12.836], [0.0, 0.0, 16.762], [0.0, 1.358, 18.683], [1.92, 2.716, 18.683], [1.92, 4.074, 16.762], [0.0, 0.0, 20.603], [0.0, 1.358, 22.524], [1.92, 2.716, 22.524], [1.92, 4.074, 20.603], [0.0, 0.0, 24.444], [0.0, 1.358, 26.365], [1.92, 2.716, 26.365], [1.92, 4.074, 24.444], [0.0, 0.0, 28.285], [0.0, 1.358, 30.206], [1.92, 2.716, 30.206], [1.92, 4.074, 28.285], [0.0, 5.432, 16.762], [0.0, 6.79, 18.683], [1.92, 8.148, 18.683], [1.92, 9.506, 16.762], [0.0, 5.432, 20.603], [0.0, 6.79, 22.524], [1.92, 8.148, 22.524], [1.92, 9.506, 20.603], [0.0, 5.432, 24.444], [0.0, 6.79, 26.365], [1.92, 8.148, 26.365], [1.92, 9.506, 24.444], [0.0, 5.432, 28.285], [0.0, 6.79, 30.206], [1.92, 8.148, 30.206], [1.92, 9.506, 28.285], [3.841, 0.0, 16.762], [3.841, 1.358, 18.683], [5.762, 2.716, 18.683], [5.762, 4.074, 16.762], [3.841, 0.0, 20.603], [3.841, 1.358, 22.524], [5.762, 2.716, 22.524], [5.762, 4.074, 20.603], [3.841, 0.0, 24.444], [3.841, 1.358, 26.365], [5.762, 2.716, 26.365], [5.762, 4.074, 24.444], [3.841, 0.0, 28.285], [3.841, 1.358, 30.206], [5.762, 2.716, 30.206], [5.762, 4.074, 28.285], [3.841, 5.432, 16.762], [3.841, 6.79, 18.683], [5.762, 8.148, 18.683], [5.762, 9.506, 16.762], [3.841, 5.432, 20.603], [3.841, 6.79, 22.524], [5.762, 8.148, 22.524], [5.762, 9.506, 20.603], [3.841, 5.432, 24.444], [3.841, 6.79, 26.365], [5.762, 8.148, 26.365], [5.762, 9.506, 24.444], [3.841, 5.432, 28.285], [3.841, 6.79, 30.206], [5.762, 8.148, 30.206], [5.762, 9.506, 28.285]]}, "superlattice_after_relaxing": {"cell_A": [[7.682, 0.0, 0.0], [0.0, 10.864, 0.0], [0.0, 0.0, 31.166]], "symbols": ["Ge", "Ge", "Si", "Sn", "Ge", "Si", "Ge", "Si", "Si", "Si", "Si", "Ge", "Si", "Ge", "Si", "Ge", "Si", "Si", "Si", "Si", "Ge", "Ge", "Ge", "Si", "Si", "Ge", "Si", "Si", "Si", "Si", "Si", "Si", "Ge", "Ge", "Si", "Sn", "Ge", "Si", "Ge", "Si", "Si", "Si", "Si", "Ge", "Si", "Ge", "Si", "Ge", "Si", "Si", "Si", "Si", "Ge", "Ge", "Ge", "Si", "Si", "Ge", "Si", "Si", "Si", "Si", "Si", "Si", "Si", "Si", "Si", "Si", "Si", "Si", "Si", "Si", "Si", "Si", "Si", "Si", "Si", "Si", "Si", "Si", "Si", "Si", "Si", "Si", "Si", "Si", "Si", "Si", "Si", "Si", "Si", "Si", "Si", "Si", "Si", "Si", "Si", "Si", "Si", "Si", "Si", "Si", "Si", "Si", "Si", "Si", "Si", "Si", "Si", "Si", "Si", "Si", "Si", "Si", "Si", "Si", "Si", "Si", "Si", "Si", "Si", "Si", "Si", "Si", "Si", "Si", "Si", "Si"], "positions_A": [[7.659, 0.026, 0.976], [7.655, 1.388, 2.996], [1.953, 2.677, 3.076], [1.917, 4.066, 0.969], [7.634, 10.845, 4.97], [7.655, 1.341, 6.904], [1.896, 2.674, 6.812], [1.926, 4.099, 4.919], [7.564, 5.538, 0.999], [7.655, 6.798, 2.97], [1.898, 8.119, 2.962], [1.948, 9.488, 1.009], [7.676, 5.441, 4.903], [7.657, 6.797, 6.899], [1.951, 8.122, 6.924], [1.921, 9.449, 4.94], [3.864, 0.035, 1.01], [3.868, 1.366, 2.958], [5.73, 2.786, 2.966], [5.761, 4.082, 0.992], [3.888, 10.848, 4.898], [3.87, 1.316, 6.921], [5.788, 2.783, 6.918], [5.757, 4.101, 4.917], [3.955, 5.525, 0.969], [3.866, 6.793, 2.985], [5.784, 8.188, 2.984], [5.737, 9.498, 1.015], [3.848, 5.442, 4.968], [3.867, 6.792, 6.905], [5.73, 8.189, 6.912], [5.76, 9.445, 4.944], [7.658, 0.016, 8.879], [7.65, 1.372, 10.905], [1.955, 2.648, 11.019], [1.92, 4.084, 8.946], [7.644, 10.853, 12.898], [7.68, 1.342, 14.847], [1.89, 2.76, 14.834], [1.923, 4.086, 12.854], [7.565, 5.538, 8.924], [7.651, 6.812, 10.875], [1.897, 8.12, 10.86], [1.947, 9.475, 8.896], [7.68, 5.43, 12.787], [7.683, 6.754, 14.793], [1.946, 8.128, 14.822], [1.921, 9.448, 12.834], [3.865, 0.01, 8.924], [3.873, 1.348, 10.863], [5.728, 2.776, 10.863], [5.761, 4.106, 8.916], [3.88, 10.852, 12.816], [3.841, 1.341, 14.826], [5.79, 2.759, 14.804], [5.759, 4.09, 12.812], [3.956, 5.536, 8.877], [3.871, 6.805, 10.89], [5.786, 8.205, 10.89], [5.738, 9.485, 8.901], [3.844, 5.432, 12.861], [3.841, 6.759, 14.811], [5.737, 8.13, 14.806], [5.762, 9.445, 12.868], [-0.001, -0.019, 16.753], [-0.0, 1.345, 18.672], [1.922, 2.701, 18.684], [1.92, 4.093, 16.801], [-0.001, -0.004, 20.596], [-0.001, 1.353, 22.514], [1.921, 2.708, 22.509], [1.921, 4.065, 20.595], [-0.0, -0.006, 24.433], [0.004, 1.358, 26.347], [1.92, 2.723, 26.33], [1.921, 4.071, 24.416], [-0.011, -0.016, 28.253], [-0.027, 1.348, 30.154], [1.925, 2.615, 30.068], [1.923, 4.074, 28.246], [-0.001, 5.427, 16.787], [-0.0, 6.795, 18.689], [1.919, 8.147, 18.679], [1.92, 9.486, 16.744], [-0.0, 5.423, 20.6], [-0.001, 6.784, 22.521], [1.92, 8.142, 22.517], [1.92, 9.504, 20.599], [0.001, 5.426, 24.442], [0.005, 6.778, 26.368], [1.92, 8.144, 26.364], [1.92, 9.5, 24.44], [-0.003, 5.432, 28.303], [-0.027, 6.824, 30.212], [1.925, 8.134, 30.202], [1.921, 9.502, 28.287], [3.842, -0.032, 16.774], [3.841, 1.344, 18.681], [5.76, 2.702, 18.676], [5.761, 4.092, 16.783], [3.842, -0.005, 20.605], [3.842, 1.352, 22.524], [5.761, 2.712, 22.522], [5.761, 4.064, 20.597], [3.842, -0.006, 24.445], [3.837, 1.36, 26.362], [5.762, 2.712, 26.365], [5.761, 4.07, 24.443], [3.851, -0.015, 28.272], [3.868, 1.325, 30.199], [5.758, 2.731, 30.216], [5.76, 4.075, 28.286], [3.841, 5.438, 16.76], [3.841, 6.795, 18.678], [5.762, 8.146, 18.673], [5.762, 9.484, 16.737], [3.841, 5.425, 20.592], [3.842, 6.785, 22.513], [5.762, 8.144, 22.512], [5.762, 9.504, 20.593], [3.84, 5.427, 24.434], [3.837, 6.781, 26.357], [5.762, 8.126, 26.351], [5.762, 9.498, 24.437], [3.845, 5.431, 28.284], [3.868, 6.817, 30.191], [5.756, 8.199, 30.201], [5.761, 9.501, 28.252]]}, "run_times": ["r²SCAN+rVV10 relaxation of a strained layer in VASP, 2 runs (4 to 32 atoms): 40 to 1,174 s each on 16 vCPUs (Intel Xeon).", "r²SCAN and HSE06 levels of a strained layer in VASP, 2 runs (4 to 32 atoms): 31 to 906 s each on 16 vCPUs (Intel Xeon).", "r²SCAN levels of a strained layer, without and with spin–orbit coupling, in VASP, 2 runs (4 to 32 atoms): 21 to 572 s each on 16 vCPUs (Intel Xeon).", "r²SCAN relaxation of the superlattice in VASP (128 atoms): 822 s on 60 vCPUs (AMD EPYC)."]}